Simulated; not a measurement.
{"formula": "Ca2TiRh4As3", "space_group": "P-4m2", "property": "Bader charges", "method": {"name": "r²SCAN, with Bader's analysis of the density", "program": "our DFT code", "known_error": "In our tests on over 100 crystals, our DFT code's and VASP's mean charges of an element differed by 0.01 e in the median, and by about 0.3 e at most, in perchlorates, where our DFT code's match a calculation with all the electrons."}, "notes": ["Sites are numbered by element in the order of the structure's list, and are given only where an element's atoms differ by 0.05 e or more.", "A Bader charge is not an oxidation state: in a salt it's usually smaller, and in an alloy it also counts how the atoms share the space.", "Our own script averages the atoms' charges, and gives any maximum of the density on a bond between two like atoms of a non-metal or metalloid to those atoms.", "Electrons between the atoms, as in an electride, count as an atom's unless the density has a maximum there."], "structure": {"cell": {"a": 4.051, "c": 10.766}, "sites": [["Ca", "2g", 0, 0.5, 0.2601], ["Ti", "1a", 0, 0, 0], ["Rh", "1c", 0.5, 0.5, 0.5], ["Rh", "1d", 0, 0, 0.5], ["Rh", "2g", 0, 0.5, 0.8611], ["As", "1b", 0.5, 0.5, 0], ["As", "2g", 0, 0.5, 0.6344]], "relaxed_in": "r²SCAN", "starting_structure": "a calculated one from the Alexandria database"}, "values": {"mean_charges_e": {"Ca": 1.4, "Ti": 1.35, "Rh": -0.7, "As": -0.45}, "charges_of_unlike_sites_e": {"Rh1": -0.33, "Rh2": -0.34, "Rh3": -1.06, "As1": -0.59, "As2": -0.38}, "mean_basin_volumes_Å3": {"Ca": 13.1, "Ti": 11.2, "Rh": 20.3, "As": 19.4}}, "ground_state": {"method": "r²SCAN", "program": "our DFT code", "energy_above_hull_meV_per_atom": 51, "magnetic_order": "none"}, "run_times": {"this_property": ["Our DFT code, r²SCAN single point with Bader charges (10 atoms, 486 k-points): 43 s on 4 vCPUs (AMD EPYC)."]}}